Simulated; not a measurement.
{"material": "Sr₀.₅Pb₀.₅HfO₃/SrZr₀.₅Hf₀.₅O₃ on SrZr₀.₅Hf₀.₅O₃(001)", "family": "junctions of perovskite oxides", "design": {"substrate": "SrZr0.5Hf0.5O3", "face": "001", "first": "Sr0.5Pb0.5HfO3", "second": "SrZr0.5Hf0.5O3"}, "junction": "Sr₀.₅Pb₀.₅HfO₃/SrZr₀.₅Hf₀.₅O₃ on SrZr₀.₅Hf₀.₅O₃(001)", "structure": "perovskite", "substrate": "SrZr₀.₅Hf₀.₅O₃", "face": "(001)", "method": {"program": "dft", "version": "0.2.0 for most permittivities and relaxations of superlattices", "settings": "PAW at 520 eV. Each layer is relaxed in r²SCAN as a strained bulk crystal. Its band edges are those of a dielectric-dependent hybrid, which is PBE0 with its share of exact exchange set once to the inverse of the layer's electronic permittivity in r²SCAN. r²SCAN adds the shifts from a finer k-mesh and from spin–orbit coupling. The potentials at the atoms of an r²SCAN superlattice line up the two layers, whose middles are held while the interfaces relax, and the barriers are the mean of its two interfaces'."}, "check_against_measurements": {"summary": "The barrier for holes was compared with five measured junctions (Schafranek et al., 2011; Treske et al., 2015; Baniecki et al., 2017; Kim et al., 2019; Hoffmann et al., 2026), which are too few for a verdict. Two of the five are photoemission values that their authors think 0.3 and 0.4 eV too small, and two more junctions were left out since laboratories disagree. Its mean error was 0.58 eV in a value, more than the measured values' mean size of 0.34 eV, and 0.43 eV in a change between two junctions, which beats predicting no change (0.73 eV) only through one of the five. Two barriers calculated as 1.1 eV were measured as 0.16 and 0.30 eV, and one calculated as −0.54 eV as 0.15 eV. HSE06, which hadn't been chosen beforehand, did better on the same five, with 0.37 eV in a value and 0.16 eV in a change. The barrier for electrons did worse than predicting no change, with a mean error of 1.2 eV on six junctions, whose values were derived from valence offsets and gaps, or from tunnelling fits that their authors call underestimates (Kim et al., 2017 and 2019; Cho et al., 2021). Alloys and the gaps are unchecked.", "properties": {"barrier for holes": {"bar": "missed, with too few cases, an error in a change of 0.43 eV, against a bar of 0.35 and 0.73 for predicting no change, and an error in a value of 0.58 eV, against a bar of 0.17", "least_change_taken_as_resolved": "0.75 eV"}}, "failed": {"barrier for electrons": "an error in a change of 0.83 eV, against a bar of 0.13 and 0.27 for predicting no change"}}, "warnings": "An alloy is one small ordered cell, the interfaces are undoped, and the atoms don't vibrate. Whether a layer could be grown, or would relax its strain, separate or take another structure, is untested. Each bulk layer keeps a centre of inversion, so a ferroelectric is calculated unpolarised. The superlattice's free planes can polarise. In five junctions with a titanate, barring their moves in the plane changed the r²SCAN line-up by up to 0.05 eV. Relaxed in the DFT code's r²SCAN, eleven alloys' lattice constants lay from 0.1% below to 0.8% above the interpolated ones, so an alloy's strains can be out by that much. Two B cations in equal amounts are in rock-salt order, whose gap may be far from a random alloy's. The layers share an AO plane at one interface and a BO₂ plane at the other, and the barriers are the mean of the two. Those planes leave no charge even where the cations' valences differ, so any electron gas is left out.", "definitions": "The barrier for electrons is the second layer's conduction edge less the first's, and that for holes is the first's valence edge less the second's. Of the four methods, the last is the result, and the only one that the check against measurements speaks of. The substrate only sets the lattice in the plane. Strain is positive under tension, against a lattice that in an alloy is interpolated linearly between calculated ones.", "barriers_from_the_first_layer_into_the_second_eV": {"r²SCAN": {"electrons": -0.12, "holes": 0.767}, "HSE06": {"electrons": 0.019, "holes": 1.048}, "dielectric-dependent hybrid": {"electrons": 0.131, "holes": 1.227}, "that hybrid with spin–orbit coupling": {"electrons": 0.682, "holes": 1.216}}, "calculated_alignment": "straddling (type I)", "layers": [{"material": "Sr₀.₅Pb₀.₅HfO₃", "is_an_ordered_model_of_an_alloy": true, "strains_along_the_cell_vectors_in_the_plane_percent": [-0.02, -0.02], "principal_strains_in_the_plane_percent": [-0.02, -0.02], "strain_along_the_growth_percent": -0.04, "mean_bonds_A": {"Hf–O": 2.085}, "mean_B_O_B_angles_degrees": {"in the plane": 158.7, "across the plane": 158.4}, "electronic_permittivity_r2scan": 4.86, "share_of_exact_exchange": 0.206, "orbitals_of_the_edges_r2scan": {"valence": {"O 2p": 0.768, "Pb 6s": 0.224}, "conduction": {"O 2s": 0.108, "O 2p": 0.122, "Hf 5s": 0.006, "Hf 6s": 0.013, "Hf 5d": 0.086, "Sr 5s": 0.081, "Pb 6p": 0.578}}, "gap_eV": {"r²SCAN": 3.86, "HSE06": 4.475, "dielectric-dependent hybrid": 4.852, "that hybrid with spin–orbit coupling": 4.27}, "structure_before_relaxing_A": {"symbols": ["O", "O", "O", "O", "O", "O", "O", "O", "O", "O", "O", "O", "Hf", "Hf", "Hf", "Hf", "Sr", "Pb", "Sr", "Pb"], "cell": [[5.796, 0.0, 0.0], [0.0, 5.796, 0.0], [0.0, 0.0, 8.198849]], "positions": [[1.3041, 1.5939, -0.204976], [4.2021, 1.3041, 0.204976], [1.5939, 4.4919, -0.204976], [4.4919, 4.2021, 0.204976], [0.289793, 0.0, 2.049712], [2.608207, 2.898, 2.049712], [1.3041, 1.5939, 4.3044], [4.2021, 1.3041, 3.894448], [1.5939, 4.4919, 4.3044], [4.4919, 4.2021, 3.894448], [-0.289793, 0.0, 6.149136], [3.187793, 2.898, 6.149136], [0.0, 0.0, 0.0], [2.898, 2.898, 0.0], [0.0, 0.0, 4.099424], [2.898, 2.898, 4.099424], [2.898, 0.0, 2.049712], [0.0, 2.898, 2.049712], [2.898, 0.0, 6.149136], [0.0, 2.898, 6.149136]]}, "structure_after_relaxing_A": {"symbols": ["O", "O", "O", "O", "O", "O", "O", "O", "O", "O", "O", "O", "Hf", "Hf", "Hf", "Hf", "Sr", "Pb", "Sr", "Pb"], "cell": [[5.796, 0.0, 0.0], [0.0, 5.796, 0.0], [0.0, 0.0, 8.194971]], "positions": [[1.29428, 1.605067, 7.866706], [4.148223, 1.252079, 0.25338], [1.647777, 4.543921, 7.941591], [4.50172, 4.190933, 0.328264], [0.390065, 0.072638, 2.048743], [2.514661, 2.93867, 2.048743], [1.29428, 1.605067, 4.42575], [4.148223, 1.252079, 3.844106], [1.647777, 4.543921, 4.350865], [4.50172, 4.190933, 3.769221], [5.405935, -0.072638, 6.146228], [3.281339, 2.85733, 6.146228], [-0.0, -0.0, 0.0], [2.898, 2.898, 0.0], [-0.0, -0.0, 4.097485], [2.898, 2.898, 4.097485], [2.922347, -0.126665, 2.048743], [-0.04673, 2.821604, 2.048743], [2.873653, 0.126665, 6.146228], [0.04673, 2.974396, 6.146228]]}}, {"material": "SrZr₀.₅Hf₀.₅O₃", "is_an_ordered_model_of_an_alloy": true, "strains_along_the_cell_vectors_in_the_plane_percent": [0.0, 0.0], "principal_strains_in_the_plane_percent": [0.0, 0.0], "strain_along_the_growth_percent": -0.1, "mean_bonds_A": {"Zr–O": 2.099, "Hf–O": 2.083}, "mean_B_O_B_angles_degrees": {"in the plane": 157.1, "across the plane": 156.4}, "electronic_permittivity_r2scan": 4.16, "share_of_exact_exchange": 0.24, "orbitals_of_the_edges_r2scan": {"valence": {"O 2p": 0.979, "Sr 5s": 0.009}, "conduction": {"O 2p": 0.025, "Zr 4d": 0.577, "Hf 5d": 0.398}}, "gap_eV": {"r²SCAN": 4.507, "HSE06": 5.542, "dielectric-dependent hybrid": 6.21, "that hybrid with spin–orbit coupling": 6.167}, "structure_before_relaxing_A": {"symbols": ["O", "O", "O", "O", "O", "O", "O", "O", "O", "O", "O", "O", "Zr", "Hf", "Hf", "Zr", "Sr", "Sr", "Sr", "Sr"], "cell": [[5.796, 0.0, 0.0], [0.0, 5.796, 0.0], [0.0, 0.0, 8.197]], "positions": [[1.3041, 1.5939, -0.20492], [4.2021, 1.3041, 0.20492], [1.5939, 4.4919, -0.20492], [4.4919, 4.2021, 0.20492], [0.289808, 0.0, 2.04925], [2.608192, 2.898, 2.04925], [1.3041, 1.5939, 4.30342], [4.2021, 1.3041, 3.89358], [1.5939, 4.4919, 4.30342], [4.4919, 4.2021, 3.89358], [-0.289808, 0.0, 6.14775], [3.187808, 2.898, 6.14775], [0.0, 0.0, 0.0], [2.898, 2.898, 0.0], [0.0, 0.0, 4.0985], [2.898, 2.898, 4.0985], [2.898, 0.0, 2.04925], [0.0, 2.898, 2.04925], [2.898, 0.0, 6.14775], [0.0, 2.898, 6.14775]]}, "structure_after_relaxing_A": {"symbols": ["O", "O", "O", "O", "O", "O", "O", "O", "O", "O", "O", "O", "Zr", "Hf", "Hf", "Zr", "Sr", "Sr", "Sr", "Sr"], "cell": [[5.796, 0.0, 0.0], [0.0, 5.796, 0.0], [-0.002246, 0.0, 8.189065]], "positions": [[1.258026, 1.649595, 7.879129], [4.145731, 1.257909, 0.310324], [1.648023, 4.538091, 7.878741], [4.535728, 4.146405, 0.309935], [0.416595, 0.094715, 2.05518], [2.480282, 2.992715, 2.039353], [1.246607, 1.640091, 4.404856], [4.157149, 1.248405, 3.784597], [1.636605, 4.547595, 4.404468], [4.547146, 4.155909, 3.784209], [5.377159, -0.094715, 6.133885], [3.313472, 2.803285, 6.149712], [-0.0, -0.0, -0.0], [2.898, 2.898, -0.0], [-0.001123, -0.0, 4.094532], [2.896877, 2.898, 4.094532], [2.930439, -0.157809, 2.046611], [-0.033562, 2.740191, 2.047921], [2.863315, 0.157809, 6.142454], [0.031316, 3.055809, 6.141144]]}}], "superlattice": {"thicknesses_A": {"Sr₀.₅Pb₀.₅HfO₃": 22.5, "SrZr₀.₅Hf₀.₅O₃": 26.6}, "atoms_held": [1, 3, 6, 8, 11, 14, 17, 20, 23, 26, 29, 31, 34, 36, 39, 42, 45, 48, 51, 53, 56, 59, 63, 66, 70, 73, 76, 79, 82, 85, 89, 92, 95, 98, 102, 105, 108, 111, 115, 118], "structure_before_relaxing_A": {"symbols": ["O", "O", "O", "O", "O", "O", "O", "O", "O", "O", "O", "O", "O", "O", "O", "O", "O", "O", "O", "O", "O", "O", "O", "O", "O", "O", "O", "O", "O", "O", "O", "O", "O", "Hf", "Hf", "Hf", "Hf", "Hf", "Hf", "Hf", "Hf", "Hf", "Hf", "Hf", "Sr", "Sr", "Sr", "Pb", "Pb", "Pb", "Sr", "Sr", "Pb", "Pb", "Pb", "O", "O", "O", "O", "O", "O", "O", "O", "O", "O", "O", "O", "O", "O", "O", "O", "O", "O", "O", "O", "O", "O", "O", "O", "O", "O", "O", "O", "O", "O", "O", "O", "O", "O", "O", "O", "O", "O", "O", "Zr", "Zr", "Zr", "Hf", "Hf", "Hf", "Hf", "Hf", "Hf", "Hf", "Zr", "Zr", "Zr", "Sr", "Sr", "Sr", "Sr", "Sr", "Sr", "Sr", "Sr", "Sr", "Sr", "Sr", "Sr", "Sr"], "cell": [[5.796, 0.0, 0.0], [0.0, 5.796, 0.0], [-0.0073, 0.0, 49.150632]], "positions": [[1.286981, 1.605067, 48.822367], [1.29428, 1.605067, 7.866706], [1.29428, 1.605067, 16.061677], [4.148223, 1.252079, 8.448351], [4.148223, 1.252079, 16.643322], [1.640478, 4.543921, 48.897252], [1.647777, 4.543921, 7.941591], [1.647777, 4.543921, 16.136562], [4.50172, 4.190933, 8.523235], [4.50172, 4.190933, 16.718206], [0.390065, 0.072638, 2.048743], [0.390065, 0.072638, 10.243714], [0.390065, 0.072638, 18.438685], [2.514661, 2.93867, 2.048743], [2.514661, 2.93867, 10.243714], [2.514661, 2.93867, 18.438685], [1.29428, 1.605067, 4.42575], [1.29428, 1.605067, 12.620721], [1.29428, 1.605067, 20.815692], [4.148223, 1.252079, 3.844106], [4.148223, 1.252079, 12.039077], [4.148223, 1.252079, 20.234048], [1.647777, 4.543921, 4.350865], [1.647777, 4.543921, 12.545836], [1.647777, 4.543921, 20.740807], [4.50172, 4.190933, 3.769221], [4.50172, 4.190933, 11.964192], [4.50172, 4.190933, 20.159163], [5.405935, 5.723362, 6.146228], [5.405935, 5.723362, 14.341199], [3.281339, 2.85733, 6.146228], [3.281339, 2.85733, 14.341199], [3.281339, 2.85733, 22.53617], [0.0, -0.0, 0.0], [0.0, -0.0, 8.194971], [0.0, -0.0, 16.389942], [2.898, 2.898, 8.194971], [2.898, 2.898, 16.389942], [0.0, -0.0, 4.097485], [0.0, -0.0, 12.292456], [0.0, -0.0, 20.487427], [2.898, 2.898, 4.097485], [2.898, 2.898, 12.292456], [2.898, 2.898, 20.487427], [2.922347, 5.669335, 2.048743], [2.922347, 5.669335, 10.243714], [2.922347, 5.669335, 18.438685], [5.74927, 2.821604, 2.048743], [5.74927, 2.821604, 10.243714], [5.74927, 2.821604, 18.438685], [2.873653, 0.126665, 6.146228], [2.873653, 0.126665, 14.341199], [0.04673, 2.974396, 6.146228], [0.04673, 2.974396, 14.341199], [0.04673, 2.974396, 22.53617], [1.259711, 1.649595, 24.273501], [1.257465, 1.649595, 32.462566], [1.255219, 1.649595, 40.651631], [4.14517, 1.257909, 24.893761], [4.142924, 1.257909, 33.082826], [4.140678, 1.257909, 41.271891], [4.145731, 1.257909, 0.310324], [1.649708, 4.538091, 24.273113], [1.647462, 4.538091, 32.462178], [1.645216, 4.538091, 40.651243], [4.535167, 4.146405, 24.893372], [4.532921, 4.146405, 33.082437], [4.530675, 4.146405, 41.271502], [4.535728, 4.146405, 0.309935], [0.416034, 0.094715, 26.638617], [0.413788, 0.094715, 34.827682], [0.411542, 0.094715, 43.016747], [2.479721, 2.992715, 26.62279], [2.477475, 2.992715, 34.811855], [2.475229, 2.992715, 43.00092], [1.246046, 1.640091, 28.988293], [1.2438, 1.640091, 37.177358], [1.241554, 1.640091, 45.366423], [4.156588, 1.248405, 28.368034], [4.154342, 1.248405, 36.557099], [4.152096, 1.248405, 44.746164], [1.636044, 4.547595, 28.987905], [1.633798, 4.547595, 37.17697], [1.631552, 4.547595, 45.366035], [4.546585, 4.155909, 28.367646], [4.544339, 4.155909, 36.556711], [4.542093, 4.155909, 44.745776], [5.378844, 5.701285, 22.528257], [5.376598, 5.701285, 30.717322], [5.374352, 5.701285, 38.906387], [5.372106, 5.701285, 47.095452], [3.312911, 2.803285, 30.733149], [3.310665, 2.803285, 38.922214], [3.308419, 2.803285, 47.111279], [-0.000561, 0.0, 24.583437], [-0.002807, 0.0, 32.772502], [-0.005053, 0.0, 40.961567], [2.897439, 2.898, 24.583437], [2.895193, 2.898, 32.772502], [2.892947, 2.898, 40.961567], [2.898, 2.898, 0.0], [-0.001684, 0.0, 28.677969], [-0.00393, 0.0, 36.867034], [-0.006176, 0.0, 45.056099], [2.896316, 2.898, 28.677969], [2.89407, 2.898, 36.867034], [2.891824, 2.898, 45.056099], [2.929878, 5.638191, 26.630048], [2.927632, 5.638191, 34.819113], [2.925386, 5.638191, 43.008178], [5.761877, 2.740191, 26.631358], [5.759631, 2.740191, 34.820423], [5.757385, 2.740191, 43.009488], [2.865, 0.157809, 22.536826], [2.862754, 0.157809, 30.725891], [2.860508, 0.157809, 38.914956], [2.858262, 0.157809, 47.104021], [0.030755, 3.055809, 30.724581], [0.028509, 3.055809, 38.913646], [0.026263, 3.055809, 47.102711]]}, "structure_after_relaxing_A": {"symbols": ["O", "O", "O", "O", "O", "O", "O", "O", "O", "O", "O", "O", "O", "O", "O", "O", "O", "O", "O", "O", "O", "O", "O", "O", "O", "O", "O", "O", "O", "O", "O", "O", "O", "Hf", "Hf", "Hf", "Hf", "Hf", "Hf", "Hf", "Hf", "Hf", "Hf", "Hf", "Sr", "Sr", "Sr", "Pb", "Pb", "Pb", "Sr", "Sr", "Pb", "Pb", "Pb", "O", "O", "O", "O", "O", "O", "O", "O", "O", "O", "O", "O", "O", "O", "O", "O", "O", "O", "O", "O", "O", "O", "O", "O", "O", "O", "O", "O", "O", "O", "O", "O", "O", "O", "O", "O", "O", "O", "O", "Zr", "Zr", "Zr", "Hf", "Hf", "Hf", "Hf", "Hf", "Hf", "Hf", "Zr", "Zr", "Zr", "Sr", "Sr", "Sr", "Sr", "Sr", "Sr", "Sr", "Sr", "Sr", "Sr", "Sr", "Sr", "Sr"], "cell": [[5.796, 0.0, 0.0], [0.0, 5.796, 0.0], [-0.0073, 0.0, 49.150632]], "positions": [[1.277787, 1.603036, 48.815372], [1.29428, 1.605067, 7.866706], [1.289555, 1.613115, 16.063344], [4.148223, 1.252079, 8.448351], [4.15838, 1.265562, 16.647302], [1.604903, 4.508954, 48.840892], [1.647777, 4.543921, 7.941591], [1.648456, 4.550902, 16.134937], [4.50172, 4.190933, 8.523235], [4.4898, 4.207048, 16.713674], [0.379388, -0.09371, 2.044904], [0.390065, 0.072638, 10.243714], [0.395716, 0.127916, 18.433178], [2.54347, 2.983969, 2.046057], [2.514661, 2.93867, 10.243714], [2.504772, 2.937088, 18.434266], [1.313347, 1.579495, 4.406919], [1.29428, 1.605067, 12.620721], [1.303564, 1.605701, 20.787132], [4.13752, 1.238514, 3.853048], [4.148223, 1.252079, 12.039077], [4.183175, 1.291828, 20.191873], [1.624882, 4.518467, 4.378059], [1.647777, 4.543921, 12.545836], [1.659454, 4.560659, 20.725147], [4.497701, 4.18973, 3.785287], [4.50172, 4.190933, 11.964192], [4.473564, 4.229744, 20.177955], [5.403888, 5.68523, 6.1456], [5.405935, 5.723362, 14.341199], [3.288878, 2.859954, 6.147533], [3.281339, 2.85733, 14.341199], [3.250613, 2.804339, 22.536528], [-0.00314, 0.041722, -0.009204], [0.0, 0.0, 8.194971], [-0.000949, -0.011639, 16.38259], [2.898, 2.898, 8.194971], [2.900783, 2.903197, 16.390671], [-0.004114, 0.030654, 4.100516], [0.0, 0.0, 12.292456], [0.006358, -0.03656, 20.47331], [2.893952, 2.897163, 4.099558], [2.898, 2.898, 12.292456], [2.903945, 2.90333, 20.480675], [2.919495, 5.677797, 2.053661], [2.922347, 5.669335, 10.243714], [2.927703, 5.671651, 18.434399], [5.747725, 3.022153, 2.037141], [5.74927, 2.821604, 10.243714], [5.762452, 2.728597, 18.437719], [2.870251, 0.130023, 6.146615], [2.873653, 0.126665, 14.341199], [0.040356, 3.032684, 6.14183], [0.04673, 2.974396, 14.341199], [0.040721, 2.745416, 22.53536], [1.262025, 1.659093, 24.318744], [1.257465, 1.649595, 32.462566], [1.254004, 1.650786, 40.652218], [4.164262, 1.276984, 24.901161], [4.142924, 1.257909, 33.082826], [4.138841, 1.256499, 41.271781], [4.124016, 1.22617, 0.249713], [1.70658, 4.591772, 24.335296], [1.647462, 4.538091, 32.462178], [1.645866, 4.539426, 40.653811], [4.52261, 4.170221, 24.929899], [4.532921, 4.146405, 33.082437], [4.531967, 4.145306, 41.271955], [4.519796, 4.162987, 0.267342], [0.411897, 0.104903, 26.641277], [0.413788, 0.094715, 34.827682], [0.407713, 0.098055, 43.019669], [2.481012, 2.97909, 26.628949], [2.477475, 2.992715, 34.811855], [2.477235, 2.991477, 43.001012], [1.2465, 1.63716, 28.991684], [1.2438, 1.640091, 37.177358], [1.234958, 1.646373, 45.367939], [4.157682, 1.24472, 28.377817], [4.154342, 1.248405, 36.557099], [4.146341, 1.244202, 44.755842], [1.639061, 4.547113, 28.988432], [1.633798, 4.547595, 37.17697], [1.632579, 4.551204, 45.358813], [4.551251, 4.149651, 28.369346], [4.544339, 4.155909, 36.556711], [4.543536, 4.155109, 44.751878], [5.415225, 5.919641, 22.525708], [5.376576, 5.69796, 30.718922], [5.374352, 5.701285, 38.906387], [5.384605, 5.694569, 47.105353], [3.313357, 2.803008, 30.735345], [3.310665, 2.803285, 38.922214], [3.301888, 2.820359, 47.109597], [0.006466, -0.051645, 24.59522], [-0.002807, 0.0, 32.772502], [-0.005632, 0.000739, 40.962648], [2.908367, 2.89752, 24.595565], [2.895193, 2.898, 32.772502], [2.893185, 2.897919, 40.961668], [2.885505, 2.894775, -0.009999], [-0.002115, -0.005857, 28.682533], [-0.00393, 0.0, 36.867034], [-0.00572, 0.002498, 45.060077], [2.897531, 2.896336, 28.680798], [2.89407, 2.898, 36.867034], [2.889318, 2.896844, 45.056346], [2.928018, 5.643612, 26.630315], [2.927632, 5.638191, 34.819113], [2.924338, 5.637001, 43.011017], [5.763304, 2.712673, 26.638073], [5.759631, 2.740191, 34.820423], [5.757646, 2.741901, 43.0124], [2.878799, 0.121037, 22.519853], [2.862858, 0.158201, 30.726529], [2.860508, 0.157809, 38.914956], [2.862548, 0.143305, 47.110572], [0.030518, 3.05305, 30.725584], [0.028509, 3.055809, 38.913646], [0.022623, 3.070304, 47.105694]]}}, "run_times": ["r²SCAN relaxation of a strained layer in the DFT code, 4 runs (20 atoms): 37 to 72 s each on 16 vCPUs (AMD EPYC, Intel Xeon).", "r²SCAN bands and permittivity of a strained layer in the DFT code, 2 runs (20 atoms): 99 to 172 s each on 16 vCPUs (AMD EPYC).", "r²SCAN, HSE06, dielectric-dependent hybrid and spin–orbit levels of a strained layer in the DFT code, 2 runs (20 atoms): 157 to 209 s each on 16 vCPUs (AMD EPYC).", "r²SCAN relaxation of the superlattice (120 atoms): 452 s on 16 vCPUs (AMD EPYC)."]}